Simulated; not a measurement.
{"formula": "Sr6InGa2", "space_group": "Immm", "property": "relaxed structure and formation energy", "method": {"name": "r²SCAN", "program": "dft", "known_error": "On alloys and other crystals with few anions or none in our tests, it missed measured formation enthalpies by 0.05 eV per atom and volumes by 1.5% on average. Its competing phases and elements may have used any of our builds. Put on one zero, their energies agreed within 0.13 meV per atom in nine of ten, but about one magnetic run in fifty ended in another state."}, "notes": ["A learned potential took the relaxation's first steps, and DFT finished it. No distortion of lower symmetry was looked for, except any that an order of spins or orbitals brings, so the crystal may be unstable against one.", "The hull is built from a list of measured and predicted phases of these elements, in the same method. Most of those were relaxed by a learned potential and then loosely by DFT, which in a few left the potential's cell as it was.", "The states at the Fermi level are averaged over about 0.1 eV.", "A label such as Sr1 counts that element's sites, in the structure's order.", "The formation energy is relative to fcc Sr (ferromagnetic in r²SCAN, unlike the real metal; the moments lower that metal by about 8 meV per Sr atom), tetragonal In and α-Ga.", "Our list of phases has no other structure of this formula, so none was compared."], "caution": "Some of these results are doubtful; see the notes after them.", "values": {"formation_energy_eV_per_atom": -0.348, "energy_above_hull_meV_per_atom": 35, "cohesive_energy_eV_per_atom": 2.44, "band_gap_eV": 0.0, "states_at_fermi_level_per_eV_per_atom": 0.71, "unenhanced_sommerfeld_coefficient_mJ_per_K2_per_mol_of_atoms": 1.67, "density_g_per_cm3": 3.73, "volume_Å3_per_atom": 38.6, "magnetic_order": "ferromagnetic", "kind_of_order_is_decided_in_this_method": true, "net_moment_μB_per_formula_unit": 0.34, "dimensions_of_bonding": 3, "is_polar": false, "nearest_neighbours_Å": {"Ga–Ga": 2.5, "Sr–Ga": 3.28, "Sr–In": 3.55}, "neighbours": {"Sr1": "2 Ga at 3.28 and 3.88 Å, 2 In at 3.57 and 3.60 Å and 9 Sr at 4.08 to 4.15 Å", "Sr2": "3 Ga (1 at 3.32 and 2 at 3.37 Å), 8 Sr at 3.85 to 4.19 Å and 1 In at 3.90 Å", "Sr3": "3 Ga (2 at 3.34 and 1 at 3.37 Å), 1 In at 3.55 Å and 7 Sr at 3.94 to 4.19 Å", "In1": "8 Sr (4 at 3.55 and 4 at 3.57 Å)", "In2": "8 Sr (4 at 3.60 and 4 at 3.90 Å)", "Ga1": "8 Sr (2 at 3.28 and 6 at 3.37 Å)", "Ga2": "1 Ga at 2.50 Å and 8 Sr (2 at 3.32, 4 at 3.34 and 2 at 3.88 Å)"}, "shortest_distances_of_other_pairs_Å": {"In–Ga": 3.59}, "lowest_mixture_of_other_formulas": [{"formula": "Sr5InGa2", "space_group": "I4/mcm", "share_of_atoms": 0.889, "formation_energy_eV_per_atom": -0.431, "structure_is_from": "Alexandria"}, {"formula": "Sr", "share_of_atoms": 0.111}], "energy_above_that_mixture_meV_per_atom": 35}, "structure": {"cell": {"a": 10.691, "b": 11.104, "c": 11.705}, "sites": [["Sr", "8l", 0, 0.1861, 0.2486], ["Sr", "8m", 0.3174, 0, 0.3357], ["Sr", "8n", 0.2766, 0.1772, 0], ["In", "2a", 0, 0, 0], ["In", "2c", 0.5, 0.5, 0], ["Ga", "4g", 0, 0.3231, 0], ["Ga", "4j", 0.5, 0, 0.1068]], "relaxed_in": "r²SCAN", "before_relaxation": {"source": "a calculated one from the Alexandria database", "space_group": "Immm", "cell": {"a": 10.779, "b": 11.039, "c": 11.754}, "sites": [["Sr", "8l", 0, 0.1887, 0.2497], ["Sr", "8m", 0.3143, 0, 0.335], ["Sr", "8n", 0.2741, 0.178, 0], ["In", "2a", 0, 0, 0], ["In", "2c", 0.5, 0.5, 0], ["Ga", "4g", 0, 0.325, 0], ["Ga", "4j", 0.5, 0, 0.1082]]}}, "notes_on_the_results": {"notes": ["DFT often gives a metal weak moments that the real one lacks, so this one's may not be real."]}, "run_times": {"relaxation_and_ground_state": ["The learned potential PET-MAD, first guess at the structure, which DFT may not use (18 atoms): 15 s on 4 vCPUs (AMD EPYC).", "r²SCAN single point (18 atoms, 16 k-points, spin-polarised): 49 s on 4 vCPUs (Intel Xeon).", "r²SCAN single point, 11 runs (light settings): from 9 s (18 atoms, 72 k-points) to 1.7 min (72 atoms, 16 k-points, spin-polarised) on 16 vCPUs, summing to 8.7 min.", "r²SCAN relaxation, 5 runs (spin-polarised): from 49 s (18 atoms, 144 k-points, 3 steps) to 2.8 min (36 atoms, 36 k-points, 5 steps) on 16 vCPUs, summing to 7.1 min.", "r²SCAN single point with band energies (18 atoms, 144 k-points, bands at 70 k-points, spin-polarised): 72 s on 16 vCPUs (AMD EPYC).", "Together these used 4.6 vCPU-hours."]}}